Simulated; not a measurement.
{"formula": "TiVP", "space_group": "Pnma", "property": "orbital make-up of the electronic states", "method": {"name": "r²SCAN, with Löwdin's projections of the states", "program": "our DFT code", "known_error": "In our tests on 61 crystals, our DFT code and VASP agreed within 0.05 eV on a centre and 1 point on a share nine times in ten, but another choice of orbitals often changes a share by 10 to 60% of itself, and typically moves a centre by 0.1 eV, or by 0.3 for an early metal's d and 0.7 for a metal's p."}, "notes": ["Our DFT code projects the states on free atoms' orbitals, made orthogonal by Löwdin's method, and our own script averages over energy, so counts and shares are approximate.", "A shell's centre is the mean energy of the middle 80% of its filled states, over all its element's atoms, and its marks are the means around their 10% and 90% points. Its count includes its share of the bonds, so a formally empty shell has one too.", "Energies are from the Fermi level, and states are counted down to −17 eV. A shell may have gaps between its marks, so its centre is a mean and needn't be a level. Weight in a distant band can pull a mark far out, and the centre too.", "Densities of states are of both spins, and are converged to about 5%, except beside narrow peaks and in dips. Those at the Fermi level are averaged over about 0.1 eV, so beside a steep edge they take in its tail.", "The rest of the states lies in shells that aren't named, such as most elements' outer s, or in no orbital, as between the atoms. Most metals' empty p shells aren't projected on, so their neighbours' counts and shares take in part of that weight."], "values": {"filled_shells": {"Ti 3d": {"electrons_per_atom": 3.1, "centre_eV": -2.27, "lower_mark_eV": -6.1, "upper_mark_eV": -0.6}, "V 3d": {"electrons_per_atom": 4.1, "centre_eV": -2.11, "lower_mark_eV": -5.3, "upper_mark_eV": -0.7}, "P 3p": {"electrons_per_atom": 3.8, "centre_eV": -4.86, "lower_mark_eV": -6.4, "upper_mark_eV": -3.1}}, "states_at_the_fermi_level_per_eV_per_atom": 0.43, "mean_states_per_eV_per_atom_in_ranges_from_the_fermi_level": {"−1.5 to 0 eV": 0.65, "−0.3 to 0 eV": 0.43, "0 to 0.3 eV": 0.51, "0 to 1.5 eV": 0.84}, "shares_at_the_fermi_level_percent": {"Ti 3d": 47, "V 3d": 43, "P 3p": 4, "the rest": 6}, "states_at_the_fermi_level_per_eV_per_atom_of_its_element": {"Ti 3d": 0.6, "V 3d": 0.56, "P 3p": 0.055}}, "structure": {"cell": {"a": 6.332, "b": 3.34, "c": 7.632}, "sites": [["Ti", "4c", 0.0439, 0.25, 0.1677], ["V", "4c", 0.1329, 0.25, 0.5591], ["P", "4c", 0.2534, 0.25, 0.8601]], "relaxed_in": "r²SCAN", "starting_structure": "a calculated one from the Materials Project"}, "ground_state": {"method": "r²SCAN", "program": "our DFT code", "energy_above_hull_meV_per_atom": 0, "magnetic_order": "none"}, "notes_on_the_results": {"notes": ["Within 1.5 eV of the Fermi level the density of states, per eV and atom and averaged over about 0.1 eV, is highest (1.55) at the lower end of that range. Within 1.5 eV of the Fermi level it is lowest (0.30) at −0.45 eV."]}, "run_times": {"this_property": ["Our DFT code, r²SCAN single point with density of states (12 atoms, 330 k-points, 1,980-point k-mesh for the density of states): 28 s on 16 vCPUs (AMD EPYC)."]}}